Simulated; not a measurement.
{"formula": "MnFeAlSi", "space_group": "Pmmm", "property": "magnetic ground state among collinear orders", "method": {"name": "r²SCAN", "program": "dft", "known_error": "On metals of V to Ni other than oxides and halides in our tests, it told rightly whether a magnet has a net moment or is an antiferromagnet in 82 of 96, made strong magnets' net moments 14% too large on average, and gave moments to 13 of 22 that have no magnetic order. Its competing phases and elements may have used any of our builds. Put on one zero, their energies agreed within 0.13 meV per atom in nine of ten, but about one magnetic run in fifty ended in another state."}, "notes": ["The moments are spins alone, and a site's is that within a sphere whose radius is about 0.4 of its atom's shortest bond.", "r²SCAN puts the magnetic metals Cr, Fe and Co too low in energy beside many of their compounds, so one that has been made can seem unstable, most of all where that element is among its competing phases.", "Plain r²SCAN's moments in the antiferromagnetic metals that we tested were about right where the measured ones are large, but 1 to 2 μB too high where those are about 2 μB or less. Plain r²SCAN also gives moments, small or large, to many metals that have no magnetic order."], "caution": "Some of these results are doubtful; see the notes after them.", "structure": {"cell": {"a": 3.629, "b": 3.634, "c": 3.74}, "sites": [["Mn", "1a", 0, 0, 0], ["Fe", "1g", 0, 0.5, 0.5], ["Al", "1d", 0.5, 0, 0.5], ["Si", "1f", 0.5, 0.5, 0]], "relaxed_in": "r²SCAN", "starting_structure": "a calculated one from the Alexandria database"}, "values": {"magnetic_order": "antiferromagnetic", "kind_of_order_is_decided_in_this_method": true, "net_moment_μB_per_formula_unit": 0.0, "site_moments_μB": {"Mn": [2.81, -2.81], "Fe": [2.33, -2.33]}, "list_of_orders": [{"order": "the ground state's order (spins opposed in none of the Fe–Mn pairs at 2.61 Å and half of the Mn–Mn pairs at 3.63 Å)", "energy_meV_per_magnetic_atom": -107}, {"order": "parallel spins (1.7 μB on Fe)", "energy_meV_per_magnetic_atom": 0}, {"order": "spins opposed in half of the Fe–Mn pairs at 2.61 Å and all of the Mn–Mn pairs at 3.63 Å", "energy_meV_per_magnetic_atom": 58}, {"order": "Fe opposed to Mn (spins opposed in all of the Fe–Mn pairs at 2.61 Å and none of the Mn–Mn pairs at 3.63 Å)", "energy_meV_per_magnetic_atom": 62}]}, "ground_state": {"method": "r²SCAN", "program": "dft", "energy_above_hull_meV_per_atom": 46}, "notes_on_the_results": {"notes": ["By their coarse meshes of k-points, the list's energies can be several meV off.", "The crystal's relaxation moved far from the starting structure.", "Spins are parallel out to 2.61 Å, and opposed in half of the Fe–Fe pairs at 3.63 Å and in half of the Mn–Mn pairs at 3.63 Å. The spins form alternating (100) layers, 3.6 Å apart.", "This is the lowest state found from 28 collinear starts. The list's distances and energies, per Mn or Fe atom, are from rougher runs with fewer k-points, on one structure close to the final one. With the two compared states relaxed and with the full k-points, this state lies 100 meV per Mn or Fe atom below parallel spins. The list leaves out further states, from +147 up."]}}